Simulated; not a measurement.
{"formula": "SrNi2RuGa4", "space_group": "R-3m", "property": "electric field gradients and quadrupole couplings", "method": {"name": "r²SCAN", "program": "our DFT code", "known_error": "In our tests on 74 crystals, 83 quadrupole couplings of various elements lay typically 10% from the measured ones, and within 25% four times in five, though small ones can be far off."}, "notes": ["The gradients are for atoms at rest. Vzz is the tensor's principal value of largest size. A coupling is the size of eQVzz/h, for the isotope's tabulated quadrupole moment Q (Stone, IAEA, INDC(NDS)-0833, 2021). A site's number counts its element's sites in the structure's order.", "The gradient at Ni is less sure than the known error says. In our repeats of gradients over 0.3 × 10²¹ V/m² that passed our other checks, our DFT code's and VASP's sizes differed by over a quarter at 17 of 48 sites of Ni and 12 of 44 of Ir, against 4% of all others."], "caution": "Some of these results are doubtful; see the notes after them.", "structure": {"cell": {"a": 4.081, "c": 28.325}, "sites": [["Sr", "3a", 0, 0, 0], ["Ni", "6c", 0, 0, 0.2258], ["Ru", "3b", 0, 0, 0.5], ["Ga", "6c", 0, 0, 0.1325], ["Ga", "6c", 0, 0, 0.4101]], "relaxed_in": "r²SCAN", "starting_structure": "a calculated one from the Alexandria database"}, "values": {"sites": {"Sr": {"Vzz_1e21_V_per_m2": -0.18, "asymmetry": 0.0, "isotope": "87Sr", "quadrupole_coupling_size_MHz": 1.33, "highest_NQR_line_MHz": 0.222}, "Ni": {"Vzz_1e21_V_per_m2": -0.46, "asymmetry": 0.0, "isotope": "61Ni", "quadrupole_coupling_size_MHz": 1.8, "highest_NQR_line_MHz": 0.902}, "Ru": {"Vzz_1e21_V_per_m2": -1.92, "asymmetry": 0.0, "isotope": "101Ru", "quadrupole_coupling_size_MHz": 21.3, "highest_NQR_line_MHz": 6.39}, "Ga1": {"Vzz_1e21_V_per_m2": 8.36, "asymmetry": 0.0, "Vzz_axis": "along c (towards a neighbouring Ni)", "isotope": "69Ga", "quadrupole_coupling_size_MHz": 34.6, "highest_NQR_line_MHz": 17.3}, "Ga2": {"Vzz_1e21_V_per_m2": -6.21, "asymmetry": 0.0, "Vzz_axis": "along c (towards a neighbouring Ru)", "isotope": "69Ga", "quadrupole_coupling_size_MHz": 25.7, "highest_NQR_line_MHz": 12.8}}}, "ground_state": {"method": "r²SCAN", "program": "our DFT code", "energy_above_hull_meV_per_atom": 67, "magnetic_order": "none"}, "notes_on_the_results": {"notes": ["By Löwdin's projections, Ga1's p orbital along the axis of Vzz holds 0.66 electrons, and the two across it 0.79 each on average; Ga2's p orbital along the axis of Vzz holds 0.85 electrons, and the two across it 0.73 each on average. These counts move charge from anions to cations, so they compare only between sites with like neighbours, and to about 0.03 electron. In our tests an imbalance of under 0.2 electron followed the gradient poorly.", "At Sr, Ni and Ru, a coarser mesh of k-points may change the gradient by up to a quarter, or by 0.04 × 10²¹ V/m² where it is small."]}, "run_times": {"this_property": ["Our DFT code, r²SCAN single point with electric field gradients, 2 runs (8 atoms): 10 s (1,728 k-points) and 17 s (3,267 k-points) on 16 vCPUs (AMD EPYC).", "Our DFT code, r²SCAN single point (8 atoms, 722 k-points): 25 s on 4 vCPUs (AMD EPYC).", "Together these used 8.9 vCPU-minutes."]}}